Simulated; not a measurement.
{"formula": "Cs2AgCaBr6", "space_group": "P4/mmm", "property": "relaxed structure and formation energy", "method": {"name": "r²SCAN+rVV10", "program": "dft"}, "notes": ["A learned potential took the relaxation's first steps, and DFT finished it. No distortion of lower symmetry was looked for, except any that an order of spins or orbitals brings, so the crystal may be unstable against one.", "The hull is built from a list of measured and predicted phases of these elements, in the same method. Most of those were relaxed by a learned potential and then loosely by DFT, which in a few left the potential's cell as it was.", "In our tests the cohesive energies of 22 transition metals missed by 0.4 eV per atom on average, and a compound carries its elements' errors in proportion.", "The states at the Fermi level are averaged over about 0.1 eV.", "A label such as Br1 counts that element's sites, in the structure's order.", "The formation energy is relative to bcc Cs, fcc Ag, fcc Ca and solid Br₂.", "Our list of phases has no other structure of this formula, so none was compared."], "caution": "Some of these results are doubtful; see the notes after them.", "values": {"formation_energy_eV_per_atom": -1.644, "energy_above_hull_meV_per_atom": 36, "cohesive_energy_eV_per_atom": 3.23, "band_gap_eV": 0.0, "states_at_fermi_level_per_eV_per_atom": 0.34, "unenhanced_sommerfeld_coefficient_mJ_per_K2_per_mol_of_atoms": 0.8, "density_g_per_cm3": 4.4, "volume_Å3_per_atom": 33.68, "magnetic_order": "none", "list_of_orders": [{"order": "parallel spins (0.2 μB on Ag)", "energy_meV_per_magnetic_atom": -3.9}, {"order": "no moments", "energy_meV_per_magnetic_atom": 0}], "dimensions_of_bonding": 3, "is_polar": false, "nearest_neighbours_Å": {"Ag–Br": 2.65, "Ca–Br": 2.76, "Cs–Br": 3.84}, "neighbours": {"Cs": "12 Br (4 at 3.84, 4 at 3.91 and 4 at 3.97 Å) [CsBr₁₂ cuboctahedron]", "Ag": "6 Br (2 at 2.65 and 4 at 2.76 Å) [AgBr₆ octahedron]", "Ca": "6 Br (4 at 2.76 and 2 at 2.86 Å) [CaBr₆ octahedron]", "Br1": "2 Ca at 2.76 Å (180° apart) and 4 Cs at 3.97 Å", "Br2": "2 Ag at 2.76 Å (180° apart) and 4 Cs at 3.84 Å", "Br3": "1 Ag at 2.65 Å, 1 Ca at 2.86 Å and 4 Cs at 3.91 Å"}, "lowest_mixture_of_other_formulas": [{"formula": "CsAgBr3", "space_group": "Pm-3m", "share_of_atoms": 0.5, "formation_energy_eV_per_atom": -1.103, "structure_is_from": "the Materials Project"}, {"formula": "CsCaBr3", "space_group": "I4/mcm", "share_of_atoms": 0.5, "formation_energy_eV_per_atom": -2.256, "structure_is_by_analogy": true}], "energy_above_that_mixture_meV_per_atom": 36}, "structure": {"cell": {"a": 5.528, "c": 11.024}, "sites": [["Cs", "2g", 0, 0, 0.2416], ["Ag", "1c", 0.5, 0.5, 0], ["Ca", "1d", 0.5, 0.5, 0.5], ["Br", "2e", 0, 0.5, 0.5], ["Br", "2f", 0, 0.5, 0], ["Br", "2h", 0.5, 0.5, 0.2408]], "relaxed_in": "r²SCAN+rVV10", "before_relaxation": {"source": "a calculated one from the Alexandria database", "space_group": "P4/mmm", "cell": {"a": 5.64, "c": 11.293}, "sites": [["Cs", "2g", 0, 0, 0.2398], ["Ag", "1c", 0.5, 0.5, 0], ["Ca", "1d", 0.5, 0.5, 0.5], ["Br", "2e", 0, 0.5, 0.5], ["Br", "2f", 0, 0.5, 0], ["Br", "2h", 0.5, 0.5, 0.2414]]}}, "notes_on_the_results": {"notes": ["Through its 6 Br, Ag shares corners with 4 Ag (Ag–Br–Ag 180°) and 2 Ca. Through its 6 Br, Ca shares corners with 2 Ag and 4 Ca (Ca–Br–Ca 180°). That count leaves out Cs.", "This is the lowest state found from seven collinear starts. The list's distances and energies, per Ag, are from rougher runs with fewer k-points, on the structure relaxed from parallel spins. With the two compared states relaxed and with the full k-points, none of them keeps its moments.", "By the formula's charges, there are holes on its Ag or its anions, which r²SCAN+rVV10 may spread too far. So the real crystal may have moments or a gap, as most other salts with such holes do in our calculations."], "on_the_method": {"known_error": "On compounds with a large volume per atom in our tests, it missed measured formation enthalpies by 0.06 eV per atom and volumes by 1.7% on average. Its competing phases and elements may have used any of our builds. Put on one zero, their energies agreed within 0.13 meV per atom in nine of ten, but about one magnetic run in fifty ended in another state."}}, "run_times": {"relaxation_and_ground_state": ["The learned potential PET-MAD, first guess at the structure, which DFT may not use (10 atoms): 10 s on 4 vCPUs (AMD EPYC).", "r²SCAN+rVV10 single point, 8 runs (10 atoms): from 12 s (72 k-points, spin-polarised, light settings) to 25 s (294 k-points) on 4 vCPUs (Intel Xeon), summing to 2.2 min.", "r²SCAN+rVV10 single point, 13 runs: from 8 s (20 atoms, 36 k-points, spin-polarised, light settings) to 38 s (20 atoms, 54 k-points, spin-polarised, light settings) on 16 vCPUs (Intel Xeon), summing to 4.2 min.", "r²SCAN+rVV10 relaxation, 7 runs (spin-polarised): from 18 s (10 atoms, 128 k-points, 5 steps) to 27 s (20 atoms, 64 k-points, 5 steps) on 16 vCPUs (Intel Xeon), summing to 2.4 min.", "r²SCAN+rVV10 single point with band energies (10 atoms, 128 k-points, bands at 72 k-points): 15 s on 16 vCPUs (Intel Xeon).", "Together these used 2.0 vCPU-hours."]}}